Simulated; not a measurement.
{"material": "amorphous In₈₈W₁₂ oxide", "family": "amorphous oxide semiconductors", "design": {"base": "In", "second": "W", "second_percent": 12, "third": null, "third_percent": 0, "fourth": null, "fourth_percent": 0}, "nominal_atomic_percent": {"In": 32.84, "O": 62.69, "W": 4.48}, "method": "One cell of this glass, which learned potentials quenched from the melt and DFT then relaxed. One cell's values scatter about the glass's. Springs kept the hot anions from pairing. So fast a quench leaves more disorder than a real glass has, and the composition may really crystallise or unmix. VASP then calculated the cells in r²SCAN+rVV10 at one k-point, without spin. A cell counts as relaxed if no force is over 0.15 eV/Å. A learned potential proposes how the ions follow a strain or a field, and directions in which it slides are pinned. That can leave one cell's modulus a fifth too high. The moduli are Voigt's averages, an upper bound. Neighbours are counted within 1.32 times the cation's usual distance to its three nearest anions, and their means are over the cations. The mean bond length averages each kind of bond's median. The formation energy is from the elements' crystals and molecules, whose runs had their own cutoff and k-meshes, with no correction. The electrons' responses are plain r²SCAN's. ε∞ is from our DFT code, by perturbation theory on a 3×3×3 mesh, with the cells as VASP had relaxed them. The ions' part of κ is VASP's, with Born charges from a finite field at one k-point. The spectrum is VASP's, of independent electrons on a 3×3×3 mesh, with the empty bands raised by HSE06's shift. Tauc's line is fitted where α is 30,000 to 200,000 per cm, and no gap is given where it ends well below the cells' lowest transitions. The index is at 633 nm, from our DFT code's ε∞, with that spectrum's dispersion.", "check_against_measurements": {"summary": "Against measurements on dense films and bulk glasses of oxides and oxynitrides, this method's mean error, and its root-mean-square error in a change, were: density 1% low and 5% (45 cases); Young's modulus 18% low and 21% (29 cases); index 1% high and 3% (34 cases); dielectric constant κ 3% low and 37% (76 cases); Tauc gap 13% low and 23% (31 cases, and 1 with no value). Over amorphous materials of all sorts, they were 1% high and 2% for 50 bond lengths, and 1% high and 13% for 53 coordination numbers. No formation energy or thermal conductivity was compared. Those cases had ε∞ from VASP's finite field at one k-point, so the index and κ with our DFT code's ε∞ haven't been compared with measurements.", "properties": {"density": {"bar": "met", "least_change_taken_as_resolved": "12%"}, "Young's modulus": {"bar": "missed, with an error in a change of 21% (23% among films), against a bar of 11% and 64% for predicting no change", "least_change_taken_as_resolved": "26%"}, "refractive index": {"bar": "missed, with an error in a change of 4.1% among films, against a bar of 3.5% and 19% for predicting no change", "least_change_taken_as_resolved": "7%"}, "dielectric constant κ": {"bar": "missed, with an error in a change of 37% (45% among films), against a bar of 15% and 90% for predicting no change", "least_change_taken_as_resolved": "57%"}, "mean bond length": {"bar": "missed, with an error in a change of 2.7% among films, against a bar of 2% and 22% for predicting no change", "least_change_taken_as_resolved": "4%"}, "mean coordination number": {"bar": "missed, with an error in a change of 13% (15% among films), against a bar of 10% and 69% for predicting no change", "least_change_taken_as_resolved": "17%"}}}, "atoms_in_the_cell": {"In": 32, "O": 63, "W": 5}, "density_g_per_cm3": 6.869, "youngs_modulus_gpa": 87.753, "mean_coordination": 5.622, "mean_bond_length_angstrom": 2.122, "formation_energy_ev_per_atom": -1.871, "static_dielectric_constant": 13.753, "refractive_index": 2.133, "tauc_gap_ev": 2.79, "bulk_modulus_gpa": 84.815, "shear_modulus_gpa": 33.05, "electronic_dielectric_constant": 4.316, "hse06_gap_between_levels_at_gamma_ev": 2.713, "failures": [], "structure_from_the_learned_potential": {"cubic_cell_side_angstrom": 11.094, "positions_angstrom": {"In": [[7.04, 6.662, 4.052], [5.153, 8.377, 6.666], [4.872, 9.425, 3.364], [3.31, 3.47, 8.904], [9.958, 3.163, 3.285], [2.364, 6.437, 7.445], [2.139, 0.56, 8.124], [5.197, 5.006, 6.646], [6.549, 3.319, 3.435], [10.818, 6.288, 5.165], [8.333, 5.702, 7.153], [2.343, 1.018, 3.077], [3.684, 9.063, 9.523], [3.839, 6.364, 3.818], [10.653, 3.095, 7.86], [1.102, 3.321, 0.148], [8.893, 2.033, 0.281], [5.66, 0.566, 1.168], [0.435, 8.831, 8.261], [1.114, 9.169, 2.718], [7.047, 7.64, 9.276], [10.274, 6.394, 2.003], [4.949, 0.958, 6.081], [4.307, 3.587, 0.891], [7.907, 2.358, 6.174], [10.502, 5.808, 9.804], [2.562, 0.303, 0.194], [6.855, 2.973, 9.203], [2.308, 9.208, 5.632], [6.058, 11.068, 9.03], [0.041, 0.728, 5.528], [8.104, 0.42, 3.366]], "O": [[9.042, 10.044, 4.776], [2.567, 2.258, 1.315], [5.816, 5.024, 4.575], [6.601, 1.446, 4.776], [3.391, 1.623, 4.833], [8.982, 2.86, 9.45], [9.893, 8.185, 0.616], [0.959, 10.375, 6.949], [7.376, 10.0, 7.097], [8.733, 6.99, 5.436], [3.854, 10.842, 2.18], [6.722, 8.434, 5.168], [2.821, 4.564, 10.801], [1.718, 4.65, 6.346], [4.425, 9.975, 5.394], [4.041, 6.678, 5.874], [1.146, 10.933, 1.625], [5.167, 2.302, 2.238], [1.315, 2.078, 6.886], [3.181, 4.334, 4.171], [8.87, 6.706, 8.933], [0.659, 5.699, 0.532], [1.934, 10.117, 9.648], [1.084, 2.529, 4.302], [10.825, 5.027, 3.51], [1.347, 10.621, 4.338], [9.696, 1.606, 6.812], [4.93, 2.89, 10.069], [0.995, 7.534, 6.254], [4.548, 10.761, 10.641], [9.154, 5.39, 0.384], [6.542, 1.485, 7.653], [3.691, 7.178, 10.398], [9.25, 11.063, 1.018], [10.188, 4.924, 6.849], [9.698, 8.672, 7.186], [6.995, 1.153, 10.635], [0.514, 4.107, 9.352], [4.153, 0.233, 7.872], [8.312, 3.718, 4.588], [10.899, 7.754, 3.426], [3.283, 5.838, 1.837], [5.585, 9.0, 8.7], [5.409, 7.467, 3.008], [7.757, 9.503, 10.166], [6.704, 7.282, 0.224], [8.028, 2.297, 2.187], [6.054, 4.751, 1.676], [6.476, 6.766, 7.422], [3.118, 8.492, 7.553], [6.953, 4.842, 10.246], [8.156, 6.176, 2.424], [2.098, 1.892, 9.755], [1.042, 7.05, 9.16], [10.564, 2.834, 1.235], [6.638, 10.393, 2.51], [7.038, 4.045, 7.281], [1.807, 8.019, 1.026], [9.878, 1.219, 3.947], [10.412, 10.114, 9.627], [2.834, 8.315, 3.755], [3.891, 5.331, 8.276], [3.934, 3.109, 6.731]], "W": [[8.372, 8.999, 6.03], [2.427, 3.271, 5.386], [2.442, 6.482, 0.406], [9.346, 9.697, 10.963], [7.305, 5.682, 0.698]]}}, "structure_relaxed_by_dft": {"cubic_cell_side_angstrom": 11.063, "positions_angstrom": {"In": [[7.025, 6.644, 4.048], [5.135, 8.367, 6.642], [4.851, 9.4, 3.339], [3.306, 3.45, 8.876], [9.948, 3.164, 3.29], [2.359, 6.419, 7.444], [2.146, 0.551, 8.095], [5.19, 4.991, 6.63], [6.534, 3.306, 3.426], [10.795, 6.283, 5.146], [8.321, 5.679, 7.124], [2.317, 1.021, 3.058], [3.681, 9.04, 9.507], [3.83, 6.336, 3.8], [10.631, 3.078, 7.843], [1.087, 3.331, 0.152], [8.872, 2.039, 0.283], [5.645, 0.577, 1.152], [0.445, 8.815, 8.258], [1.108, 9.145, 2.691], [7.018, 7.598, 9.26], [10.244, 6.373, 1.99], [4.945, 0.963, 6.059], [4.282, 3.598, 0.909], [7.893, 2.354, 6.153], [10.467, 5.789, 9.78], [2.555, 0.316, 0.185], [6.838, 2.961, 9.185], [2.295, 9.176, 5.609], [6.084, 11.01, 8.991], [0.007, 0.687, 5.514], [8.094, 0.396, 3.329]], "O": [[9.06, 10.033, 4.802], [2.551, 2.279, 1.319], [5.786, 5.008, 4.559], [6.593, 1.436, 4.748], [3.363, 1.601, 4.823], [8.976, 2.859, 9.418], [9.854, 8.143, 0.586], [0.953, 10.348, 6.925], [7.335, 9.994, 7.091], [8.718, 6.984, 5.428], [3.829, 10.814, 2.163], [6.713, 8.435, 5.145], [2.806, 4.567, 10.745], [1.731, 4.635, 6.355], [4.407, 9.954, 5.371], [4.023, 6.666, 5.859], [1.118, 10.904, 1.591], [5.138, 2.291, 2.241], [1.316, 2.073, 6.867], [3.155, 4.313, 4.147], [8.844, 6.683, 8.905], [0.652, 5.676, 0.539], [1.92, 10.082, 9.622], [1.053, 2.524, 4.296], [10.817, 5.021, 3.498], [1.329, 10.591, 4.312], [9.667, 1.582, 6.809], [4.913, 2.873, 10.062], [0.984, 7.516, 6.252], [4.546, 10.729, 10.603], [9.121, 5.334, 0.378], [6.529, 1.484, 7.631], [3.711, 7.158, 10.367], [9.196, 11.017, 1.063], [10.176, 4.9, 6.82], [9.669, 8.653, 7.205], [6.997, 1.145, 10.596], [0.528, 4.105, 9.315], [4.158, 0.219, 7.848], [8.301, 3.735, 4.581], [10.849, 7.748, 3.412], [3.28, 5.812, 1.821], [5.57, 8.955, 8.676], [5.398, 7.444, 2.994], [7.734, 9.486, 10.115], [6.68, 7.277, 0.24], [7.992, 2.299, 2.173], [6.029, 4.741, 1.692], [6.468, 6.752, 7.382], [3.098, 8.472, 7.544], [6.898, 4.84, 10.206], [8.139, 6.167, 2.414], [2.082, 1.885, 9.725], [1.053, 7.028, 9.17], [10.542, 2.804, 1.251], [6.614, 10.351, 2.49], [7.023, 4.033, 7.267], [1.804, 7.997, 1.011], [9.835, 1.224, 3.94], [10.389, 10.13, 9.61], [2.815, 8.28, 3.736], [3.896, 5.309, 8.259], [3.951, 3.09, 6.7]], "W": [[8.349, 8.979, 6.035], [2.41, 3.246, 5.377], [2.437, 6.459, 0.378], [9.318, 9.68, 10.937], [7.28, 5.664, 0.702]]}}, "run_times": ["melt and quench on the learned potential PET-MAD-S 1.6, 2 runs (100 atoms): 2,614 to 3,240 s each on 16 vCPUs (AMD EPYC, Intel Xeon).", "r²SCAN response to a field in our DFT code, 4 runs (96 to 101 atoms): 29 to 34 s each on one H100."]}